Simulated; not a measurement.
{"formula": "KMnSbI6", "space_group": "P312", "property": "magnetic ground state among collinear orders", "method": {"name": "r²SCAN+U+rVV10 (U = 1.7 eV on Mn)", "program": "dft", "known_error": "On oxides and halides with a U in our tests, it told rightly whether a magnet has a net moment or is an antiferromagnet in 158 of 184, missed measured ordered moments by 0.3 μB on average, and gave an order to 10 of 11 that really have none. Its competing phases and elements may have used any of our builds. Put on one zero, their energies agreed within 0.13 meV per atom in nine of ten, but about one magnetic run in fifty ended in another state."}, "notes": ["The moments are spins alone, and a site's is that within a sphere whose radius is about 0.4 of its atom's shortest bond.", "The values with spin–orbit coupling rest on a further run, with no atom moved and the spins started along c. All the others leave it out.", "In our tests on five chlorides and bromides, the gap in r²SCAN with a U was up to 1.5 eV too narrow.", "With spin–orbit coupling a gap in r²SCAN+U+rVV10 is usually too narrow, so it needn't be nearer the real one than the gap without."], "caution": "Some of these results are doubtful; see the notes after them.", "structure": {"cell": {"a": 7.625, "c": 7.42}, "sites": [["K", "1a", 0, 0, 0], ["Mn", "1d", "1/3", "2/3", 0.5], ["Sb", "1f", "2/3", "1/3", 0.5], ["I", "6l", 0.0114, 0.3729, 0.7316]], "relaxed_in": "r²SCAN+U+rVV10 (U = 1.7 eV on Mn)", "starting_structure": "a calculated one from the Alexandria database"}, "values": {"magnetic_order": "antiferromagnetic", "kind_of_order_is_decided_in_this_method": true, "net_moment_μB_per_formula_unit": 0.0, "site_moments_μB": {"Mn": [4.62, -4.62]}, "with_spin_orbit": {"sizes_of_spin_moments_μB": {"Mn": 4.62}}, "without_it_on_the_same_k_points": {"sizes_of_spin_moments_μB": {"Mn": 4.62}}, "list_of_orders": [{"order": "the ground state's order (spins opposed in all of the Mn–Mn pairs at 7.42 Å and 2/3 at 7.63 Å)", "energy_meV_per_magnetic_atom": -0.6}, {"order": "spins opposed in none of the Mn–Mn pairs at 7.42 Å and 2/3 at 7.63 Å", "energy_meV_per_magnetic_atom": -0.6}, {"order": "spins opposed in all of the Mn–Mn pairs at 7.42 Å and none at 7.63 Å", "energy_meV_per_magnetic_atom": -0.3}, {"order": "parallel spins", "energy_meV_per_magnetic_atom": 0}]}, "ground_state": {"method": "r²SCAN+U+rVV10", "program": "dft", "energy_above_hull_meV_per_atom": 37}, "notes_on_the_results": {"notes": ["By their coarse meshes of k-points, the list's energies can be several meV off.", "Spins are opposed in all of the Mn–Mn pairs at 7.42 Å and in 2/3 at 7.63 Å. The spins form alternating (101) layers, 4.9 Å apart. With its spins parallel, the net moment is 5.00 μB per formula unit, which counts the spin outside the spheres too. The spins lie 7.4 Å or more apart and hardly couple, so they would be paramagnetic at all but the lowest temperatures.", "This is the lowest state found from four collinear starts. The list's distances and energies, per Mn, are from rougher runs with fewer k-points, on the structure relaxed from parallel spins. With the full k-points, and relaxed only where that promised a gain, this state lies 0.6 meV per Mn below parallel spins. Relaxing this order promised next to no gain, so its structure is the one to which the parallel start relaxed.", "The ground state's band edges weren't searched for again with spin–orbit coupling, so its gap with that may be too wide."]}}